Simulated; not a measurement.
{"formula": "Cu6TiTaS8", "space_group": "P-4m2", "property": "relaxed structure and formation energy", "method": {"name": "r²SCAN", "program": "dft", "known_error": "On compounds other than oxides and halides in our tests, it missed measured formation enthalpies by 0.06 eV per atom and volumes by 1.6% on average. Its competing phases and elements may have used any of our builds. Put on one zero, their energies agreed within 0.13 meV per atom in nine of ten, but about one magnetic run in fifty ended in another state."}, "notes": ["A learned potential took the relaxation's first steps, and DFT finished it. No distortion of lower symmetry was looked for, except any that an order of spins or orbitals brings, so the crystal may be unstable against one.", "The values with spin–orbit coupling rest on a further run, with no atom moved. All the others leave it out.", "The hull is built from a list of measured and predicted phases of these elements, in the same method. Most of those were relaxed by a learned potential and then loosely by DFT, which in a few left the potential's cell as it was.", "In our tests the cohesive energies of 22 transition metals missed by 0.4 eV per atom on average, and a compound carries its elements' errors in proportion.", "The states at the Fermi level are averaged over about 0.1 eV.", "A label such as Cu1 counts that element's sites, in the structure's order.", "Our list of phases has no other structure of this formula, so none was compared."], "structure": {"cell": {"a": 7.747, "c": 5.483}, "sites": [["Cu", "1a", 0, 0, 0], ["Cu", "1b", 0.5, 0.5, 0], ["Cu", "4i", 0.2516, 0.2516, 0.5], ["Ti", "1c", 0.5, 0.5, 0.5], ["Ta", "1d", 0, 0, 0.5], ["S", "4j", 0.2426, 0, 0.2582], ["S", "4k", 0.2617, 0.5, 0.2607]], "relaxed_in": "r²SCAN", "before_relaxation": {"source": "a guess, made by putting other elements into another crystal's structure, and relaxing or resizing it with learned potentials", "space_group": "P-4m2", "cell": {"a": 7.734, "c": 5.474}, "sites": [["Cu", "1a", 0, 0, 0], ["Cu", "1b", 0.5, 0.5, 0], ["Cu", "4i", 0.2518, 0.2518, 0.5], ["Ti", "1c", 0.5, 0.5, 0.5], ["Ta", "1d", 0, 0, 0.5], ["S", "4j", 0.2429, 0, 0.2573], ["S", "4k", 0.2606, 0.5, 0.2603]]}}, "values": {"formation_energy_eV_per_atom": -0.732, "energy_above_hull_meV_per_atom": 12, "cohesive_energy_eV_per_atom": 4.46, "band_gap_eV": 0.0, "states_at_fermi_level_per_eV_per_atom": 0.64, "unenhanced_sommerfeld_coefficient_mJ_per_K2_per_mol_of_atoms": 1.51, "density_g_per_cm3": 4.37, "volume_Å3_per_atom": 20.57, "magnetic_order": "none", "formation_energy_with_spin_orbit_eV_per_atom": -0.731, "band_gap_with_spin_orbit_eV": 0.0, "states_at_fermi_level_with_spin_orbit_per_eV_per_atom": 0.64, "dimensions_of_bonding": 3, "is_polar": false, "nearest_neighbours_Å": {"Ti–S": 2.26, "Ta–S": 2.3, "Cu–S": 2.33}, "neighbours": {"Cu1": "4 S at 2.35 Å and 2 Ta at 2.74 Å [CuS₄ tetrahedron]", "Cu2": "4 S at 2.33 Å and 2 Ti at 2.74 Å [CuS₄ tetrahedron, angles 104 to 112°]", "Cu3": "4 S (2 at 2.33 and 2 at 2.36 Å), 1 Ti at 2.72 Å and 1 Ta at 2.76 Å [CuS₄ tetrahedron, angles 105 to 112°]", "Ti": "4 S at 2.26 Å and 6 Cu (4 at 2.72 and 2 at 2.74 Å) [TiS₄ tetrahedron]", "Ta": "4 S at 2.30 Å and 6 Cu (2 at 2.74 and 4 at 2.76 Å) [TaS₄ tetrahedron]", "S1": "1 Ta at 2.30 Å and 3 Cu (1 at 2.35 and 2 at 2.36 Å)", "S2": "1 Ti at 2.26 Å and 3 Cu at 2.33 Å"}, "shortest_distances_of_other_pairs_Å": {"Cu–Cu": 3.85}, "lowest_mixture_of_other_formulas": [{"formula": "Cu3TaS4", "space_group": "P-43m", "share_of_atoms": 0.5, "formation_energy_eV_per_atom": -0.722, "structure_is_from": "the Materials Project"}, {"formula": "Cu4TiS4", "space_group": "I-42m", "share_of_atoms": 0.188, "formation_energy_eV_per_atom": -0.729, "structure_is_from": "the Materials Project"}, {"formula": "CuS", "space_group": "R-3m", "share_of_atoms": 0.167, "formation_energy_eV_per_atom": -0.293, "structure_is_from": "our own calculations"}, {"formula": "CuTi2S4", "space_group": "Fd-3m", "share_of_atoms": 0.146, "formation_energy_eV_per_atom": -1.359, "structure_is_from": "the Materials Project"}], "energy_above_that_mixture_meV_per_atom": 12}, "notes_on_the_results": {"notes": ["Through its 4 S, Cu1 shares edges with 2 Ta, and corners with 8 Cu (Cu–S–Cu 111°). Through its 4 S, Cu2 shares edges with 2 Ti, and corners with 8 Cu (Cu–S–Cu 112°). Through its 4 S, Cu3 shares edges with 1 Ti and 1 Ta, and corners with 8 Cu (Cu–S–Cu 111 to 112°). Through its 4 S, Ti shares edges with 6 Cu. Through its 4 S, Ta shares edges with 6 Cu.", "The formation energy is relative to fcc Cu, ω-Ti (lower in r²SCAN than its usual form), bcc Ta and orthorhombic S₈.", "The CuS in the mixture lies 8 meV per atom below a measured form, which is in space group P6_3/mmc (COD 9009723).", "The relaxed crystal is itself among the listed phases, one built by analogy with a form of Cu₆TaVS₈.", "No lower state came from starting with parallel spins. The first, coarse run had moments, which died in the relaxation.", "Its Fermi level lies about 0.2 eV below a gap of about 2.1 eV, with 1 hole between them for every 16 atoms."]}, "run_times": {"relaxation_and_ground_state": ["The learned potential PET-MAD, first guess at the structure, which DFT may not use (16 atoms): 14 s on 4 vCPUs (AMD EPYC).", "r²SCAN single point, 2 runs (16 atoms): 18 s (175 k-points, light settings) and 37 s (45 k-points, spin-polarised) on 4 vCPUs (AMD EPYC).", "r²SCAN single point, 3 runs (16 atoms): from 14 s (175 k-points, spin-polarised, light settings) to 17 s (648 k-points) on 16 vCPUs (AMD EPYC), summing to 46 s.", "r²SCAN relaxation, 2 runs (16 atoms, 175 k-points, spin-polarised, 5 steps): 32 to 33 s each on 16 vCPUs (AMD EPYC).", "r²SCAN single point with band energies (16 atoms, 175 k-points, bands at 93 k-points): 28 s on 16 vCPUs (AMD EPYC).", "r²SCAN single point with density of states (16 atoms, 54 k-points, 432-point k-mesh for the density of states): 13 s on 16 vCPUs (AMD EPYC).", "r²SCAN+SOC single point with density of states (16 atoms, 54 k-points, 432-point k-mesh for the density of states): 39 s on 16 vCPUs (AMD EPYC).", "Together these used 56 vCPU-minutes."]}}